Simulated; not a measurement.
{"formula": "YNi2Al3", "space_group": "P6/mmm", "property": "dilute substitutional solute", "of": {"solute": "Cu"}, "method": {"name": "r²SCAN supercell, relaxed in a fixed cell and corrected for its strain", "program": "dft", "known_error": "In pure non-magnetic metals, plain r²SCAN missed 22 measured heats of solution by 0.13 eV on average and up to 0.5, 32 changes of volume by 0.6 Å³ and up to 3.8, with transition metals' the worst, and 18 bindings with a vacancy by 0.07 eV and up to 0.2, and all three heats at saturation were 0.3 to 0.7 eV too high; no compound was checked."}, "notes": ["One atom of Cu took the place of one of Ni or Al or Y in a supercell of 54 atoms that repeats every 9.8 Å, and the atoms were relaxed in the fixed cell. Each of five unlike sites was calculated.", "An element's sites are numbered in the order in which the structure lists them."], "structure": {"cell": {"a": 8.975, "c": 4.047}, "sites": [["Y", "1a", 0, 0, 0], ["Y", "2d", "1/3", "2/3", 0.5], ["Ni", "6l", 0.1809, 0.3618, 0], ["Al", "3f", 0.5, 0, 0], ["Al", "6k", 0.2971, 0, 0.5]], "relaxed_in": "r²SCAN", "starting_structure": "a calculated one from the Materials Project"}, "values": {"replaces": "Ni", "heat_of_solution_from_its_element_eV": -0.31, "chemical_potential_of_the_replaced_atom_for_that_heat_from_its_element_eV": -0.97, "replaces_at_saturation": "Al", "site_at_saturation": ["Al", "6k", 0.2971, 0, 0.5], "heat_of_solution_at_saturation_eV": -0.02, "change_of_volume_Å3_per_solute_atom": 2.5}, "ground_state": {"method": "r²SCAN", "program": "dft", "energy_above_hull_meV_per_atom": 0, "magnetic_order": "none"}, "notes_on_the_results": {"notes": ["Its heat of solution on Ni is −0.31 eV, counted from fcc Cu (space group Fm-3m), so dissolving it gives off heat. That is for the growth of the host that favours the solute most, with a chemical potential, counted from the element at 0 K, of −0.97 eV for Ni, in equilibrium with solid YNiAl₃ from the Materials Project. The heat would be −0.19 eV on Al2, 0.00 eV on Al1, 1.48 eV on Y1 and 2.43 eV on Y2, in the growth that favours each. So those differences needn't be site preferences. The Cu prefers the site of Ni to that of Al2 by 0.62 eV where the host is grown poorest in Ni, the site of Al2 to that of Ni by 0.38 eV where it is poorest in Al, and the site of Ni to that of Al2 by 0.44 eV where it is poorest in Y. At saturation the heat on Al2 is −0.02 eV, with chemical potentials, counted from the elements at 0 K, of −0.15 eV for Cu and −0.90 eV for Al, in equilibrium with solid YCu₄Al (structure by analogy) and solid YNi₃Al₂ (structure by analogy). That heat depends on how stable solid YCu₄Al and solid YNi₃Al₂ really are, for which only a predicted structure was used. With little or no cost even then, it may dissolve far beyond the dilute limit, or form a compound that isn't listed.", "With the Cu on Ni, relaxing moves the nearest atoms: 6 Al by 0.03 Å outwards; 1 Y by 0.04 Å outwards; 2 Ni by 0.01 Å inwards. The Cu ends 0.04 Å off the site, and as nearest neighbours has 6 Al at 2.51 Å, 2 Ni at 2.82 Å and 1 Y at 2.89 Å. By the cell's stress and the host's bulk modulus, each atom of Cu would swell the crystal by 2.5 Å³, or 16% of a mean atom's volume. The Cu has next to no moment.", "On Al2 the Cu would change the volume by −3.3 Å³, and has 4 Ni at 2.52 Å and 4 Al at 2.57 to 2.68 Å. On Al1 it would change the volume by −3.4 Å³, and has 4 Ni at 2.52 Å and 4 Al at 2.63 Å. On Y1 it would change the volume by −10.4 Å³, ends 0.57 Å off the site, and has 6 Ni at 2.73 Å and 6 Al at 3.01 Å. On Y2 it would change the volume by −4.6 Å³, ends 1.15 Å off the site, and has 3 Ni at 2.54 Å, 3 Al at 2.73 Å and 1 Y at 2.97 Å.", "No site between the atoms was calculated. Each cell was relaxed again after the Cu had been pushed 0.3 Å off its place, so that no symmetry could hold it. That lowered the cell's energy by 0.05 eV for the lone Cu on Y1 and 0.41 eV for the lone Cu on Y2, and the results above are for those forms. A lower form may still have been missed. Zero-point motion and the entropy of vibrations are left out."]}, "run_times": {"this_property": ["Choice of a supercell: 3 s on 16 vCPUs (AMD EPYC).", "r²SCAN single point, 17 runs: from 17 s to 5.3 min (both of those: 54 atoms, 3×3×3 k-mesh, spin-polarised) on 16 vCPUs (AMD EPYC), summing to 28 min.", "r²SCAN relaxation in a fixed cell, 17 runs (54 atoms, 3×3×3 k-mesh): from 13 s (4 steps) to 83 s (8 steps) on 16 vCPUs (AMD EPYC), summing to 12 min.", "Together these used 11 vCPU-hours.", "Its runs, timed or not, include those on the perfect crystal, but not any shared ones behind its elements' energies and its competing phases."]}}